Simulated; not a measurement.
{"formula": "CaMgTe2", "space_group": "R-3m", "property": "orbital make-up of the electronic states", "method": {"name": "r²SCAN+rVV10, with Löwdin's projections of the states", "program": "our DFT code", "known_error": "In our tests on 61 crystals, our DFT code and VASP agreed within 0.05 eV on a centre and 1 point on a share nine times in ten, but another choice of orbitals often changes a share by 10 to 60% of itself, and typically moves a centre by 0.1 eV, or by 0.3 for an early metal's d and 0.7 for a metal's p."}, "notes": ["Our DFT code projects the states on free atoms' orbitals, made orthogonal by Löwdin's method, and our own script averages over energy, so counts and shares are approximate.", "A shell's centre is the mean energy of the middle 80% of its filled states, over all its element's atoms, and its marks are the means around their 10% and 90% points. Its count includes its share of the bonds, so a formally empty shell has one too.", "Energies are from the valence-band top, and states are counted down to −17 eV. A shell may have gaps between its marks, so its centre is a mean and needn't be a level. Weight in a distant band can pull a mark far out, and the centre too.", "The shares of the highest filled and the lowest empty state are means over any states that are degenerate with them. Those within 0.3 eV can differ, since a flatter band nearby can outweigh that state.", "The empty d shell of Ca is projected on for the shares, and not for the counts.", "The d shell of Ca is wide enough to take in part of the neighbours' states, so its weight in the filled states can be too high.", "These states are calculated without spin–orbit coupling, which would split Te 5p.", "The remaining notes are on the crystal's structure and ground state.", "The gap in r²SCAN+rVV10 is typically 20 to 30% too narrow, by our tests.", "With spin–orbit coupling a gap in r²SCAN+rVV10 is usually too narrow, so it needn't be nearer the real one than the gap without."], "caution": "Some of these results are doubtful; see the notes after them.", "values": {"filled_shells": {"Te 5s": {"electrons_per_atom": 1.9, "centre_eV": -10.37, "lower_mark_eV": -10.9, "upper_mark_eV": -9.5}, "Te 5p": {"electrons_per_atom": 5.4, "centre_eV": -1.92, "lower_mark_eV": -3.6, "upper_mark_eV": -0.7}}, "shares_within_0.3_eV_of_the_valence_band_top_percent": {"Te 5p": 95, "Ca 3d": 3, "the rest": 2}, "shares_within_0.3_eV_of_the_conduction_band_bottom_percent": {"Ca 3d": 54, "Te 5p": 3, "Te 5s": 1, "the rest": 43}, "shares_of_the_highest_filled_state_percent": {"Te 5p": 98, "the rest": 2}, "shares_of_the_lowest_empty_state_percent": {"Ca 3d": 51, "Te 5s": 1, "the rest": 47}}, "structure": {"cell": {"a": 4.335, "c": 21.322}, "sites": [["Ca", "3a", 0, 0, 0], ["Mg", "3b", 0, 0, 0.5], ["Te", "6c", 0, 0, 0.2436]], "relaxed_in": "r²SCAN+rVV10", "starting_structure": "a calculated one from the Alexandria database"}, "ground_state": {"method": "r²SCAN+rVV10", "program": "our DFT code", "energy_above_hull_meV_per_atom": 34, "magnetic_order": "none"}, "notes_on_the_results": {"notes": ["The rest of the states lies in shells that aren't named, such as most elements' outer s, or in no orbital, as between the atoms. At the conduction-band bottom it is so large that the named shells are a poor description. Most metals' empty p shells aren't projected on, so their neighbours' counts and shares take in part of that weight."]}, "run_times": {"this_property": ["Our DFT code, r²SCAN+rVV10 single point with density of states, 2 runs (4 atoms, 7×7×7 k-mesh, 15×15×15 k-mesh for the density of states): 9 to 10 s each on 16 vCPUs (AMD EPYC).", "Of these, the runs added for the analysis of the shells (methods run: r²SCAN+rVV10) used 2.7 vCPU-minutes.", "Of these, the runs added for the analysis of the band edges (methods run: r²SCAN+rVV10) used 2.4 vCPU-minutes.", "A calculation may also rest on runs that weren't added for it."]}}